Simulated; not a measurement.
{"formula": "BaCa7", "space_group": "Fm-3m", "property": "orbital make-up of the electronic states", "method": {"name": "r²SCAN, with Löwdin's projections of the states", "program": "our DFT code", "known_error": "In our tests on 61 crystals, our DFT code and VASP agreed within 0.05 eV on a centre and 1 point on a share nine times in ten, but another choice of orbitals often changes a share by 10 to 60% of itself, and typically moves a centre by 0.1 eV, or by 0.3 for an early metal's d and 0.7 for a metal's p."}, "notes": ["Our DFT code projects the states on free atoms' orbitals, made orthogonal by Löwdin's method, and our own script averages over energy, so counts and shares are approximate."], "caution": "Some of these results are doubtful; see the notes after them.", "structure": {"cell": {"a": 11.376}, "sites": [["Ba", "4a", 0, 0, 0], ["Ca", "4b", 0.5, 0.5, 0.5], ["Ca", "24d", 0, 0.25, 0.25]], "relaxed_in": "r²SCAN", "starting_structure": "a calculated one from the Alexandria database"}, "values": {"filled_shells": null, "shares_at_the_fermi_level_percent": null}, "ground_state": {"method": "r²SCAN", "program": "our DFT code", "energy_above_hull_meV_per_atom": 21, "magnetic_order": "antiferromagnetic"}, "notes_on_the_results": {"notes": ["A run for this analysis departs from the ground state's: a moment differs by 0.35 μB. So one of the two isn't converged, or they are in different states. For that reason its figures, which follow, don't count as the crystal's values. Filled states per atom, of the shells that this analysis covers, with their centre, and in brackets their mean energies around the 10% and the 90% mark: Ba 5p, 6.0 electrons at −14.33 eV (−14.37 to −14.29). Energies are from the Fermi level, and states are counted down to −17 eV. A shell may have gaps between its marks, and a little weight in a distant band can pull either one far out.", "A run for this analysis departs from the ground state's: a moment differs by 0.35 μB. So one of the two isn't converged, or they are in different states. For that reason its figures, which follow, don't count as the crystal's values. States at the Fermi level, per eV and per atom of each element: Ba 5d 1.276 and Ca 3d 0.512. So the states there are 19% Ba 5d, 53% Ca 3d and 28% in other orbitals. The d shells of Ba and Ca are wide enough to take in part of their neighbours' states, so their shares can be too high. All the states, of both spins, per eV and atom: 0.845 at the Fermi level. Below it they average 1.245 over 0.3 eV and 0.830 over 1.5 eV, and above it 1.309 and 1.701. Averaged over about 0.1 eV, the curve that gives those means has 1.527 at its own Fermi level, so the figures at the Fermi level depend much on how the states are smeared and sampled. Within 1.5 eV of the Fermi level, and averaged over about 0.1 eV, that density is highest (2.52) at +1.15 eV. It is lowest (0.56) at the lower end of that range.", "The remaining notes are on the crystal's structure and ground state.", "DFT often gives a metal weak moments that the real one lacks, so this one's may not be real.", "In its magnetic order, a distortion strains the crystal by up to 1.1%, which is averaged out in the structure that is given."]}, "run_times": {"this_property": ["Our DFT code, r²SCAN single point with density of states, 8 runs (16 atoms, 10×10×10 k-mesh for the density of states, spin-polarised): from 2.7 min (5×5×5 k-mesh) to 5.8 min (8×8×8 k-mesh) on 16 vCPUs (AMD EPYC), summing to 31 min.", "Of these, the runs added for the analysis of the shells (methods run: r²SCAN) used 4.3 vCPU-hours.", "Of these, the runs added for the analysis of the Fermi level (methods run: r²SCAN) used 3.8 vCPU-hours.", "A calculation may also rest on runs that weren't added for it."]}}